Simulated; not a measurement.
{"material": "Co(0001) on LaOBr(001) (matlockite structure)", "family": "metal films on oxides and halides", "design": {"metal": "Co(0001)", "substrate": "LaOBr(001)"}, "interface": "Co(0001) on LaOBr(001) (matlockite structure)", "metal_structure": "hcp", "model": "A clean film on a clean face, at 0 K. It is strained to a common cell with at least six of its atoms to a layer, and never to a smaller one or a multiple of that, even where the two lattices match, so it usually meets the face at many different sites. The work of adhesion is the work to part them, or twice the metal's surface energy if that is less. The contact angle follows from it by the Young–Dupré equation.", "method": "r²SCAN+rVV10 with PAW at 450 eV, in the DFT code. The learned potential PET-MAD searched for the face's reconstruction and the film's placing, and DFT relaxed the lowest that it found, with the ceramic's lower half held and the film's outer layers rigid. There is no dipole correction. Each material's crystal and surface energy, and an insulator's band edges, were calculated once beforehand, and aren't among this design's timed runs.", "check_against_measurements": {"summary": "The work of adhesion was compared with published wetting, mostly read at second hand (Harding 1970, Ogino 1973, Li 1992, Gladkikh 2015, and others). Nearly all is of liquid drops, whose works were divided by 0.78, the median ratio of the liquids' measured tensions to the calculated surface energies. On 46 pairs, changes were 0.73 J/m² off, against 0.84 for predicting none, but changes of substrate alone were no better than predicting none, and Fe, Co and Ni on silica came out about 1 J/m² too low. So the least change is supported only for a change of metal. A single contact angle, fitted to all pairs, does better, at 0.60. Pairs that reacted in the laboratory were left out, though some are allowed here, such as Ti on MgO. The angle was not scored, and the height and the barrier are unchecked. Three pairs that were found later, on Y₂O₃ and BaTiO₃, were missed by 0.4 to 0.6 J/m², and leave those figures nearly as they are. Only 16 of the listed crystals were compared, so the rest are unchecked, as are films of Sb, Bi and compounds.", "properties": {"work of adhesion": {"bar": "missed, with an error in a change of 0.73 J/m² where at most 0.45 was allowed, and 73% of signs right where 80% were needed", "least_change_taken_as_resolved": "0.8 J/m²"}}, "failed": {"a work of adhesion's change between two substrates": "an error in a change of 0.68 J/m², against a bar of 0.45 and 0.60 for predicting no change"}}, "known_limit": "The work to part is the strained film's, while the metal's surface energy is the unstrained one. The contact angle, the cap on the work of adhesion and any interface energy therefore mix the two, and may be biased where the strain changes the film's area by over 5%, as it does in this cell. The size of that bias wasn't calculated.", "warnings": ["The pair was screened for reactions by a potential with no spin, which can miss this metal's."], "work_of_adhesion_J_per_m2": 0.5, "work_to_part_J_per_m2": 0.5, "work_to_part_before_sides_relax_J_per_m2": 0.54, "work_to_part_by_PET_MAD_J_per_m2": 0.41, "given_back_as_sides_relax_J_per_m2": {"film": 0.01, "ceramic": 0.02}, "contact_angle_degrees": 143, "metal_surface_energy_J_per_m2": 2.55, "ceramic_surface_energy_mean_of_both_faces_J_per_m2": 0.23, "first_layer_above_highest_ceramic_atom_angstrom": 2.54, "first_layer_to_nearest_ceramic_atom": {"Co–Br": {"least_angstrom": 2.62, "mean_angstrom": 3.05, "film_atoms": 15, "film_atoms_near_the_least": 6, "near_means_within_angstrom": 0.35}, "Co–La": {"least_angstrom": 4.14, "mean_angstrom": 4.39, "film_atoms": 15, "film_atoms_near_the_least": 8, "near_means_within_angstrom": 0.35}, "Co–O": {"least_angstrom": 5.26, "mean_angstrom": 5.37, "film_atoms": 15, "film_atoms_near_the_least": 15, "near_means_within_angstrom": 0.35}}, "in_the_top_angstrom_of_a_cell_of_the_bare_face": "1 Br", "area_angstrom2": 85.8, "film_principal_strains": [0.0633, 0.0232], "angle_as_laid_between_film_shortest_in_plane_bond_and_face_shortest_repeat_degrees": 12.5, "k_mesh": [3, 3, 1], "electron_barrier_with_HSE06_edges_eV": 1.3, "ceramic_HSE06_gap_on_its_mesh_eV": 5.18, "barrier_range_over_the_middle_atoms_eV": 0.08, "barrier_definition": "The bulk's HSE06 conduction edge, lined up on the electrostatic potential at the slab's middle atoms, less the slab's r²SCAN+rVV10 Fermi level. The range is the span of those atoms' line-ups. That span is between single sites of a thin, relaxed slab, and isn't the mean's error. In 173 test designs the innermost atoms alone moved the mean by at most about 0.25 eV.", "bulk_HSE06_and_r2SCAN_edges_seconds_on_16_CPUs": 27, "crystals": ["LaOBr is indexed in P4/nmm, with a = 4.143 Å, c = 7.410 Å, as DFT relaxed it. It started from the Crystallography Open Database's entry 1530049, which PET-MAD relaxed first."], "structure_relaxed_by_PET_MAD": {"cell_angstrom": [[4.143, 8.287, 0.0], [-8.287, 4.143, 0.0], [0.0, 0.0, 31.987]], "elements": ["Br", "Br", "Br", "Br", "Br", "La", "La", "La", "La", "La", "O", "O", "O", "O", "O", "O", "O", "O", "O", "O", "La", "La", "La", "La", "La", "Br", "Br", "Br", "Br", "Br", "Br", "Br", "Br", "Br", "Br", "La", "La", "La", "La", "La", "O", "O", "O", "O", "O", "O", "O", "O", "O", "O", "La", "La", "La", "La", "La", "Br", "Br", "Br", "Br", "Br", "Co", "Co", "Co", "Co", "Co", "Co", "Co", "Co", "Co", "Co", "Co", "Co", "Co", "Co", "Co", "Co", "Co", "Co", "Co", "Co", "Co", "Co", "Co", "Co", "Co", "Co", "Co", "Co", "Co", "Co", "Co", "Co", "Co", "Co", "Co", "Co", "Co", "Co", "Co", "Co", "Co", "Co", "Co", "Co", "Co", "Co", "Co", "Co", "Co", "Co", "Co", "Co", "Co", "Co", "Co", "Co", "Co", "Co", "Co", "Co"], "positions_angstrom": [[-2.073, 4.141, 5.5], [-2.073, 8.285, 5.5], [-6.217, 4.141, 5.5], [2.07, 4.141, 5.5], [2.07, 8.285, 5.5], [-4.145, 6.213, 7.087], [-4.145, 10.357, 7.087], [-0.002, 2.07, 7.087], [-0.002, 6.213, 7.087], [-0.002, 10.357, 7.087], [-4.146, 4.142, 8.278], [-4.146, 8.285, 8.278], [4.141, 8.285, 8.278], [-0.002, 4.142, 8.278], [-0.002, 8.285, 8.278], [-2.074, 6.214, 8.278], [-2.074, 10.357, 8.278], [-6.217, 6.214, 8.278], [2.07, 6.214, 8.278], [-2.074, 2.07, 8.278], [-2.074, 4.142, 9.472], [-2.074, 8.285, 9.472], [-6.217, 4.142, 9.472], [2.07, 4.142, 9.472], [2.07, 8.285, 9.472], [-4.143, 6.215, 10.97], [-4.143, 10.359, 10.97], [0.0, 2.072, 10.97], [0.0, 6.215, 10.97], [-4.143, 2.072, 10.97], [-2.074, 4.136, 13.093], [-2.083, 8.286, 13.098], [-6.221, 4.136, 13.095], [2.079, 4.134, 13.099], [2.074, 8.276, 13.095], [-4.148, 6.204, 14.556], [-4.148, 10.351, 14.565], [0.01, 2.06, 14.546], [0.001, 6.207, 14.536], [-0.014, 10.346, 14.542], [-4.152, 4.12, 15.781], [-4.146, 8.276, 15.816], [4.149, 8.286, 15.801], [0.013, 4.144, 15.787], [-0.006, 8.269, 15.791], [-2.06, 6.207, 15.78], [-2.084, 10.35, 15.813], [-6.205, 6.202, 15.814], [2.065, 6.204, 15.807], [-2.071, 2.057, 15.759], [-2.069, 4.126, 16.934], [-2.075, 8.272, 16.972], [-6.215, 4.133, 16.992], [2.069, 4.134, 16.983], [2.065, 8.287, 16.955], [-4.042, 6.114, 18.436], [-4.214, 10.393, 18.483], [-0.053, 2.122, 18.422], [-0.049, 6.218, 18.6], [0.038, 10.314, 18.427], [-1.797, 7.794, 20.804], [-2.548, 10.219, 20.791], [-5.01, 10.759, 20.713], [-7.504, 11.288, 20.708], [-0.976, 12.142, 20.817], [-3.352, 12.69, 20.818], [-5.874, 13.184, 20.796], [-0.072, 9.692, 20.705], [0.709, 14.091, 20.71], [-1.74, 14.643, 20.809], [-4.199, 15.112, 20.711], [1.594, 11.621, 20.783], [-0.105, 16.532, 20.817], [-2.52, 17.041, 20.808], [-5.025, 17.608, 20.708], [-0.298, 8.194, 22.563], [-1.146, 10.641, 22.598], [-3.653, 11.238, 22.62], [-6.141, 11.735, 22.559], [0.516, 12.617, 22.593], [-1.98, 13.157, 22.629], [-4.488, 13.718, 22.618], [-6.96, 14.259, 22.593], [2.165, 14.502, 22.563], [-0.31, 15.09, 22.619], [-2.838, 15.63, 22.606], [-5.284, 16.204, 22.556], [-2.816, 8.74, 22.62], [-5.301, 9.315, 22.61], [-3.66, 18.14, 22.601], [-1.728, 7.716, 24.484], [-2.556, 10.202, 24.484], [-5.042, 10.754, 24.484], [-7.528, 11.306, 24.484], [-0.899, 12.135, 24.484], [-3.385, 12.688, 24.484], [-5.871, 13.24, 24.484], [-0.07, 9.649, 24.484], [0.758, 14.069, 24.484], [-1.728, 14.621, 24.484], [-4.214, 15.174, 24.484], [1.587, 11.583, 24.484], [-0.07, 16.555, 24.484], [-2.556, 17.107, 24.484], [-5.042, 17.66, 24.484], [-0.346, 8.176, 26.487], [-1.175, 10.662, 26.487], [-3.661, 11.214, 26.487], [-6.147, 11.767, 26.487], [0.482, 12.596, 26.487], [-2.004, 13.148, 26.487], [-4.49, 13.7, 26.487], [-6.976, 14.253, 26.487], [2.14, 14.529, 26.487], [-0.346, 15.082, 26.487], [-2.832, 15.634, 26.487], [-5.318, 16.186, 26.487], [-2.832, 8.728, 26.487], [-5.318, 9.281, 26.487], [-3.661, 18.12, 26.487]]}, "structure_relaxed_by_DFT": {"cell_angstrom": [[4.143, 8.287, 0.0], [-8.287, 4.143, 0.0], [0.0, 0.0, 31.987]], "elements": ["Br", "Br", "Br", "Br", "Br", "La", "La", "La", "La", "La", "O", "O", "O", "O", "O", "O", "O", "O", "O", "O", "La", "La", "La", "La", "La", "Br", "Br", "Br", "Br", "Br", "Br", "Br", "Br", "Br", "Br", "La", "La", "La", "La", "La", "O", "O", "O", "O", "O", "O", "O", "O", "O", "O", "La", "La", "La", "La", "La", "Br", "Br", "Br", "Br", "Br", "Co", "Co", "Co", "Co", "Co", "Co", "Co", "Co", "Co", "Co", "Co", "Co", "Co", "Co", "Co", "Co", "Co", "Co", "Co", "Co", "Co", "Co", "Co", "Co", "Co", "Co", "Co", "Co", "Co", "Co", "Co", "Co", "Co", "Co", "Co", "Co", "Co", "Co", "Co", "Co", "Co", "Co", "Co", "Co", "Co", "Co", "Co", "Co", "Co", "Co", "Co", "Co", "Co", "Co", "Co", "Co", "Co", "Co", "Co", "Co"], "positions_angstrom": [[-2.073, 4.141, 5.5], [-2.073, 8.285, 5.5], [-6.217, 4.141, 5.5], [2.07, 4.141, 5.5], [2.07, 8.285, 5.5], [-4.145, 6.213, 7.087], [-4.145, 10.357, 7.087], [-0.002, 2.07, 7.087], [-0.002, 6.213, 7.087], [-0.002, 10.357, 7.087], [-4.146, 4.142, 8.278], [-4.146, 8.285, 8.278], [4.141, 8.285, 8.278], [-0.002, 4.142, 8.278], [-0.002, 8.285, 8.278], [-2.074, 6.214, 8.278], [-2.074, 10.357, 8.278], [-6.217, 6.214, 8.278], [2.07, 6.214, 8.278], [-2.074, 2.07, 8.278], [-2.074, 4.142, 9.472], [-2.074, 8.285, 9.472], [-6.217, 4.142, 9.472], [2.07, 4.142, 9.472], [2.07, 8.285, 9.472], [-4.143, 6.215, 10.97], [-4.143, 10.359, 10.97], [0.0, 2.072, 10.97], [0.0, 6.215, 10.97], [-4.143, 2.072, 10.97], [-2.07, 4.147, 12.977], [-2.072, 8.289, 12.979], [-6.214, 4.146, 12.981], [2.074, 4.144, 12.979], [2.072, 8.287, 12.977], [-4.138, 6.219, 14.452], [-4.144, 10.361, 14.452], [-0.001, 2.076, 14.45], [0.002, 6.218, 14.449], [0.004, 10.361, 14.45], [-4.14, 4.144, 15.648], [-4.141, 8.29, 15.654], [4.144, 8.293, 15.645], [0.003, 4.15, 15.652], [0.0, 8.287, 15.652], [-2.066, 6.221, 15.652], [-2.072, 10.36, 15.651], [-6.211, 6.22, 15.652], [2.071, 6.215, 15.652], [-2.071, 2.075, 15.642], [-2.068, 4.148, 16.842], [-2.067, 8.292, 16.841], [-6.213, 4.148, 16.832], [2.073, 4.145, 16.841], [2.071, 8.288, 16.841], [-4.13, 6.214, 18.314], [-4.149, 10.377, 18.312], [-0.026, 2.065, 18.3], [0.006, 6.213, 18.352], [0.02, 10.373, 18.306], [-1.706, 7.735, 20.925], [-2.552, 10.197, 20.9], [-5.014, 10.752, 20.837], [-7.519, 11.31, 20.844], [-0.898, 12.132, 20.917], [-3.364, 12.698, 20.916], [-5.85, 13.227, 20.93], [-0.043, 9.685, 20.841], [0.772, 14.085, 20.846], [-1.702, 14.626, 20.908], [-4.196, 15.17, 20.829], [1.606, 11.605, 20.918], [-0.054, 16.548, 20.916], [-2.532, 17.092, 20.924], [-5.019, 17.677, 20.865], [-0.246, 8.218, 22.74], [-1.093, 10.67, 22.756], [-3.589, 11.249, 22.754], [-6.063, 11.775, 22.749], [0.563, 12.645, 22.758], [-1.923, 13.169, 22.778], [-4.412, 13.754, 22.76], [-6.905, 14.281, 22.767], [2.213, 14.536, 22.756], [-0.259, 15.105, 22.759], [-2.759, 15.656, 22.761], [-5.222, 16.218, 22.739], [-2.747, 8.751, 22.777], [-5.234, 9.321, 22.762], [-3.588, 18.166, 22.75], [-1.767, 7.702, 24.746], [-2.595, 10.188, 24.746], [-5.081, 10.74, 24.746], [-7.567, 11.293, 24.746], [-0.938, 12.121, 24.746], [-3.424, 12.674, 24.746], [-5.91, 13.226, 24.746], [-0.109, 9.635, 24.746], [0.719, 14.055, 24.746], [-1.767, 14.607, 24.746], [-4.253, 15.16, 24.746], [1.548, 11.569, 24.746], [-0.109, 16.541, 24.746], [-2.595, 17.093, 24.746], [-5.081, 17.646, 24.746], [-0.385, 8.162, 26.75], [-1.214, 10.648, 26.75], [-3.7, 11.2, 26.75], [-6.186, 11.753, 26.75], [0.443, 12.582, 26.75], [-2.043, 13.134, 26.75], [-4.529, 13.687, 26.75], [-7.015, 14.239, 26.75], [2.101, 14.515, 26.75], [-0.385, 15.068, 26.75], [-2.872, 15.62, 26.75], [-5.358, 16.173, 26.75], [-2.872, 8.714, 26.75], [-5.358, 9.267, 26.75], [-3.7, 18.106, 26.75]]}, "run_times": ["search of a film's placings with PET-MAD (120 atoms): 81 s on 16 vCPUs (AMD EPYC).", "r²SCAN+rVV10 relaxation of a slab (120 atoms): 1,358 s on 60 vCPUs (AMD EPYC).", "r²SCAN+rVV10 relaxation of a slab, 4 runs (60 atoms): 30 to 939 s each on 16 vCPUs (AMD EPYC).", "r²SCAN+rVV10 levels of a slab (120 atoms): 107 s on 60 vCPUs (AMD EPYC)."]}